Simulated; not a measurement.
{"series": "The resistance of the Σ83 (735)[11-2] symmetric tilt boundary in cubic conductors", "what_changes": "the conductor, and with it any crystal structure and the boundary's lowest form, such as which element lies on its plane", "about": "These values are gathered from the members' own records, and the series may have further members that aren't given here. A pair of members is compared in the methods that have both. The methods disagree on it if two put it in opposite orders, each by more than any stated margin, and it's otherwise too close to tell if one is within that margin. Signs are counted likewise. A percentage is null where the mean size is within the margin. Agreement between methods doesn't show that they're right.", "quantities": [{"quantity": "the specific resistance at 300 K, in fΩ m²", "methods_and_checks": [{"for": ["Cu (fcc)", "Ag (fcc)", "Al (fcc)", "Mo (bcc)", "Rh (fcc)"], "about": "Landauer transmission from plane-wave DFT, in r²SCAN, PBEsol and LAK (the meta-GGA of Lebeda, Aschebrock and Kümmel), across one flat, ordered boundary that r²SCAN relaxed from potentials' proposals. The resistance leaves out the perfect crystals' ballistic one. This method missed its lab check. As a share of what measured polycrystals show for each boundary crossed, which is itself uncertain by up to twofold, the median resistance of clean coincidence boundaries was about 90% in Al, 20% in Cu and 20% in Ni. Against less certain measurements it was about 50% in Au and 80% in Mo. Aluminium's coherent twin resisted 9 times as much as in its one measurement, in each of two programs. Earlier studies by this method missed too, as real boundaries in bulk metals resisted more than the calculated ones."}, {"for": ["Au (fcc)", "W (bcc)"], "about": "Landauer transmission from plane-wave DFT, in r²SCAN, PBEsol, LAK (the meta-GGA of Lebeda, Aschebrock and Kümmel) and PBEsol+SOC (with spin–orbit coupling), across one flat, ordered boundary that r²SCAN relaxed from potentials' proposals. The resistance leaves out the perfect crystals' ballistic one. This method missed its lab check. As a share of what measured polycrystals show for each boundary crossed, which is itself uncertain by up to twofold, the median resistance of clean coincidence boundaries was about 90% in Al, 20% in Cu and 20% in Ni. Against less certain measurements it was about 50% in Au and 80% in Mo. Aluminium's coherent twin resisted 9 times as much as in its one measurement, in each of two programs. Earlier studies by this method missed too, as real boundaries in bulk metals resisted more than the calculated ones."}, {"for": ["Co (fcc)", "Ni (fcc)"], "about": "The resistance leaves out the perfect crystals' ballistic one. In a magnet each spin's resistance is found alone, and the two are combined in parallel. This method missed its lab check. As a share of what measured polycrystals show for each boundary crossed, which is itself uncertain by up to twofold, the median resistance of clean coincidence boundaries was about 90% in Al, 20% in Cu and 20% in Ni. Against less certain measurements it was about 50% in Au and 80% in Mo. Aluminium's coherent twin resisted 9 times as much as in its one measurement, in each of two programs. Earlier studies by this method missed too, as real boundaries in bulk metals resisted more than the calculated ones."}, {"for": ["CoSi2 (fluorite)", "HfN (rock salt)", "NiSi2 (fluorite)", "RhAl (CsCl type)", "TiC (rock salt)", "TiN (rock salt)", "ZrN (rock salt)"], "about": "Landauer transmission from plane-wave DFT, in r²SCAN, PBEsol and LAK (the meta-GGA of Lebeda, Aschebrock and Kümmel), across one flat, ordered boundary that r²SCAN relaxed from potentials' proposals. The resistance leaves out the perfect crystals' ballistic one. We found no usable measurement of the resistance of a boundary or fault in such a compound. On elemental metals' clean boundaries this method missed its lab check, as in earlier studies, since real polycrystals resisted up to several times as much."}, {"for": ["IrAl (CsCl type)", "TaC (rock salt)"], "about": "Landauer transmission from plane-wave DFT, in r²SCAN, PBEsol, LAK (the meta-GGA of Lebeda, Aschebrock and Kümmel) and PBEsol+SOC (with spin–orbit coupling), across one flat, ordered boundary that r²SCAN relaxed from potentials' proposals. The resistance leaves out the perfect crystals' ballistic one. We found no usable measurement of the resistance of a boundary or fault in such a compound. On elemental metals' clean boundaries this method missed its lab check, as in earlier studies, since real polycrystals resisted up to several times as much."}, {"for": ["Pd (fcc)"], "about": "The resistance leaves out the perfect crystals' ballistic one. This method missed its lab check. As a share of what measured polycrystals show for each boundary crossed, which is itself uncertain by up to twofold, the median resistance of clean coincidence boundaries was about 90% in Al, 20% in Cu and 20% in Ni. Against less certain measurements it was about 50% in Au and 80% in Mo. Aluminium's coherent twin resisted 9 times as much as in its one measurement, in each of two programs. Earlier studies by this method missed too, as real boundaries in bulk metals resisted more than the calculated ones."}, {"for": ["Pt (fcc)"], "about": "The resistance leaves out the perfect crystals' ballistic one. This method missed its lab check. As a share of what measured polycrystals show for each boundary crossed, which is itself uncertain by up to twofold, the median resistance of clean coincidence boundaries was about 90% in Al, 20% in Cu and 20% in Ni. Against less certain measurements it was about 50% in Au and 80% in Mo. Aluminium's coherent twin resisted 9 times as much as in its one measurement, in each of two programs. Earlier studies by this method missed too, as real boundaries in bulk metals resisted more than the calculated ones."}], "members": [{"member": "Cu (fcc)", "r²SCAN": 0.196, "PBEsol": 0.193, "LAK": 0.202}, {"member": "Ag (fcc)", "r²SCAN": 0.219, "PBEsol": 0.235, "LAK": 0.209}, {"member": "Al (fcc)", "r²SCAN": 0.405, "PBEsol": 0.35, "LAK": 0.42}, {"member": "Au (fcc)", "r²SCAN": 0.299, "PBEsol": 0.321, "LAK": 0.28, "PBEsol+SOC": 0.354}, {"member": "Co (fcc)"}, {"member": "CoSi2 (fluorite)", "note": "The bicrystal in which it was searched was distorted even in its grains' middles, so thicker grains may have another form.", "r²SCAN": 1.62, "PBEsol": 1.55, "LAK": 1.69}, {"member": "HfN (rock salt)", "note": "In the transmission's longer slab r²SCAN leaves a force of 0.12 eV/Å on a relaxed atom.", "r²SCAN": 2.25, "PBEsol": 2.08, "LAK": 2.34}, {"member": "IrAl (CsCl type)", "note": "In r²SCAN, PBEsol, LAK and PBEsol+SOC: a crystal's potential in the slab strays from its bulk's by over 0.15 eV somewhere, so the slab may be too short. In the transmission's longer slab r²SCAN leaves a force of 0.18 eV/Å on a relaxed atom.", "r²SCAN": 9.19, "PBEsol": 8.05, "LAK": 11.3, "PBEsol+SOC": 8.87}, {"member": "Mo (bcc)", "note": "In the transmission's longer slab r²SCAN leaves a force of 0.14 eV/Å on a relaxed atom.", "r²SCAN": 0.819, "PBEsol": 0.784, "LAK": 0.867}, {"member": "Ni (fcc)"}, {"member": "NiSi2 (fluorite)", "r²SCAN": 2.77, "PBEsol": 2.28, "LAK": 3.09}, {"member": "Pd (fcc)"}, {"member": "Pt (fcc)"}, {"member": "Rh (fcc)", "r²SCAN": 0.47, "PBEsol": 0.474, "LAK": 0.462}, {"member": "RhAl (CsCl type)", "note": "In the transmission's longer slab r²SCAN leaves a force of 0.12 eV/Å on a relaxed atom.", "r²SCAN": 3.33, "PBEsol": 3.19, "LAK": 3.58}, {"member": "TaC (rock salt)", "note": "In the transmission's longer slab r²SCAN leaves a force of 0.19 eV/Å on a relaxed atom.", "r²SCAN": 1.42, "PBEsol": 1.39, "LAK": 1.42, "PBEsol+SOC": 1.4}, {"member": "TiC (rock salt)", "r²SCAN": 17.0, "PBEsol": 16.5, "LAK": 16.2}, {"member": "TiN (rock salt)", "note": "In the transmission's longer slab r²SCAN leaves a force of 0.12 eV/Å on a relaxed atom.", "r²SCAN": 1.16, "PBEsol": 1.15, "LAK": 1.17}, {"member": "W (bcc)", "note": "In the transmission's longer slab r²SCAN leaves a force of 0.12 eV/Å on a relaxed atom.", "r²SCAN": 1.35, "PBEsol": 1.23, "LAK": 1.59, "PBEsol+SOC": 1.44}, {"member": "ZrN (rock salt)", "note": "In the transmission's longer slab r²SCAN leaves a force of 0.14 eV/Å on a relaxed atom.", "r²SCAN": 1.29, "PBEsol": 1.25, "LAK": 1.32}]}]}